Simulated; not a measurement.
{"material": "GaN with Sc on 4.17% of the cation sites, stress-free", "wanted": "its permittivity, stiffness and piezoelectric constants", "series": ["GaN with 2 X on cation sites, in a cell of 48 formula units, stress-free: the element X changes", "GaN with n Sc on cation sites, in a cell of 48 formula units, stress-free: the number n changes"], "method": "Plane-wave PAW DFT in our DFT code, at 0 K, in a neutral periodic cell of 48 formula units, Ga46Sc2N48, with a smooth cutoff centred at 570 eV (510 in HSE06). Structures were searched with the learned potential PET-MAD, and relaxed on the forces of r²SCAN+rVV10. The cations are in one fixed quasi-random arrangement. The cell's a and c are relaxed, and it keeps its hexagonal shape. Values in r²SCAN, PBEsol, LDA and HSE06 are each relaxed again in that functional, on its own lattice. Gaps are between the last filled and the first empty level on four k-points that include Γ, after a search for lower electronic states. Optical permittivities and Born charges are by perturbation theory, on k-points that our DFT code refines. The ions' harmonic response, the stiffness and the Berry phases are by finite differences on a shifted 2×2×2 k-mesh, and in HSE06 on those four points.", "definitions": "Permittivities are relative and at fixed strain, stiffnesses are at fixed field, and piezoelectric constants are the proper ones. All are those of one domain, with no part from moving walls, hopping defects or a change of phase. Axis 3 is c, from a cation to the anion that it bonds along c, and the tensors are averaged about it. d33f = e33/C33 and e31f = e31 − e33·C13/C33 are a clamped film's, kt² = e33²/(e33² + ε₀·ε33·C33), and the sound speed is the longitudinal one at open circuit. The effective polar frequency is that at which one vibration with all the Born charges' strength would give the ions' part of the permittivity. The shifts are means along axis 3, for a field or a strain along it, and linearity is tested only there. Coordinations are Hoppe's effective ones.", "known_errors": ["Mean errors of r²SCAN+rVV10 against measurements at room temperature, with marks that were set beforehand: undoped wurtzites' stiffness, 5% on 15 values (mark 10%); undoped wurtzites' piezoelectric constants, 17% on 6 values (mark 20%); undoped wurtzites' static permittivity, 8% on 5 values (mark 15%); d33 in wurtzite alloys other than AlScN, 57% on 4 values (mark 30%), which misses; their gain in d33, 37% on 6 changes with doping (mark 50%); wurtzites' optical permittivity, 12% on 11 values (mark 10%) and 37% on 5 changes with doping (mark 50%), which misses.", "For GaN alone, the sizes were off by these amounts: static permittivity +0 to +1% (2 values); stiffness −2 to +5% (5 values); optical permittivity +1% (1 value).", "Most alloys' measured values are films' or resonators', and laboratories differ by up to about half, so that error may not all be the method's. Strained films, GaN's piezoelectric constants and hosts other than AlN, GaN and ZnO weren't checked against measurements.", "Against denser k-meshes, in three alloys, the semilocal permittivities, stiffnesses and e33 moved by 0.2% at most, and the shears' e by under 2%.", "In 8 polar cells VASP, along our DFT code's patterns of shifts, differed on average by 12.6% in the ions' part of ε33, 1.2% in e33 and 0.3% in C33.", "In 12 nitride alloys, the standard deviation between two or three quasi-random arrangements was 0 to 8% in e33, 1 to 12% in d33f and 0 to 5% in ε33."], "phases": {"wurtzite": {"static_permittivity_33": {"r²SCAN+rVV10": 10.79, "r²SCAN": 10.88, "PBEsol": 11.44, "LDA": 10.96, "HSE06": 10.52}, "static_permittivity_11": {"r²SCAN+rVV10": 9.7, "r²SCAN": 9.76, "PBEsol": 10.27, "LDA": 9.88, "HSE06": 9.41}, "optical_permittivity_33": {"r²SCAN+rVV10": 5.6, "r²SCAN": 5.59, "PBEsol": 6.08, "LDA": 5.89, "HSE06": 5.26}, "optical_permittivity_11": {"r²SCAN+rVV10": 5.44, "r²SCAN": 5.43, "PBEsol": 5.9, "LDA": 5.72, "HSE06": 5.13}, "e33_C_per_m2": {"r²SCAN+rVV10": 0.87, "r²SCAN": 0.81, "PBEsol": 0.83, "LDA": 0.89, "HSE06": 0.85}, "e31_C_per_m2": {"r²SCAN+rVV10": -0.45, "r²SCAN": -0.42, "PBEsol": -0.44, "LDA": -0.48, "HSE06": -0.43}, "e15_C_per_m2": {"r²SCAN+rVV10": -0.31, "r²SCAN": -0.28, "PBEsol": -0.29, "LDA": -0.32, "HSE06": -0.29}, "d33_pm_per_V": {"r²SCAN+rVV10": 3.2, "r²SCAN": 2.9, "PBEsol": 3.2, "LDA": 3.3, "HSE06": 3.1}, "d31_pm_per_V": {"r²SCAN+rVV10": -1.6, "r²SCAN": -1.5, "PBEsol": -1.6, "LDA": -1.7, "HSE06": -1.5}, "d15_pm_per_V": {"r²SCAN+rVV10": -3.3, "r²SCAN": -3.0, "PBEsol": -3.3, "LDA": -3.5, "HSE06": -3.0}, "d33f_pm_per_V": {"r²SCAN+rVV10": 2.3, "r²SCAN": 2.15, "PBEsol": 2.31, "LDA": 2.33, "HSE06": 2.25}, "e31f_C_per_m2": {"r²SCAN+rVV10": -0.69, "r²SCAN": -0.63, "PBEsol": -0.66, "LDA": -0.72, "HSE06": -0.66}, "thickness_coupling_kt2_percent": {"r²SCAN+rVV10": 2.0, "r²SCAN": 1.8, "PBEsol": 1.8, "LDA": 2.1, "HSE06": 2.0}, "C33_GPa": {"r²SCAN+rVV10": 379, "r²SCAN": 375, "PBEsol": 359, "LDA": 383, "HSE06": 378}, "C11_GPa": {"r²SCAN+rVV10": 352, "r²SCAN": 349, "PBEsol": 332, "LDA": 353, "HSE06": 355}, "C12_GPa": {"r²SCAN+rVV10": 137, "r²SCAN": 133, "PBEsol": 129, "LDA": 139, "HSE06": 134}, "C13_GPa": {"r²SCAN+rVV10": 104, "r²SCAN": 100, "PBEsol": 98, "LDA": 106, "HSE06": 102}, "C44_GPa": {"r²SCAN+rVV10": 93, "r²SCAN": 94, "PBEsol": 88, "LDA": 92, "HSE06": 97}, "sound_speed_along_c_km_per_s": {"r²SCAN+rVV10": 8.03, "r²SCAN": 8.0, "PBEsol": 7.82, "LDA": 7.98, "HSE06": 8.03}, "gap_eV": {"r²SCAN+rVV10": 2.48, "r²SCAN": 2.48, "PBEsol": 2.01, "LDA": 2.24, "HSE06": 3.32}, "lattice_constants_A": {"r²SCAN+rVV10": [3.19, 5.183], "r²SCAN": [3.198, 5.194], "PBEsol": [3.196, 5.194], "LDA": [3.166, 5.148], "HSE06": [3.198, 5.187]}, "what_explains_them_in_r²SCAN+rVV10": {"c_over_a": 1.625, "mean_u": 0.3774, "least_and_most_buckling_of_a_column_A": [0.57, 0.65], "volume_per_cation_site_A3": 22.85, "density_g_per_cm3": 6.011, "by_element": {"Ga": {"coordination": 4.0, "bond_A": 1.946, "bader_charge_e": 1.66, "born_charge_11_33_e": [2.64, 2.77], "shift_against_N_pm_per_MV_per_cm": 0.23, "shift_against_N_pm_per_percent_of_strain": 0.83}, "Sc": {"coordination": 4.0, "bond_A": 2.06, "bader_charge_e": 1.9, "born_charge_11_33_e": [2.98, 3.23], "shift_against_N_pm_per_MV_per_cm": 0.31, "shift_against_N_pm_per_percent_of_strain": 2.22}, "N": {"coordination": 4.0, "bond_A": 1.949, "bader_charge_e": -1.67, "born_charge_11_33_e": [-2.66, -2.79]}}, "effective_polar_frequency_11_33_per_cm": [555, 528], "ions'_part_of_the_permittivity_33": {"linear": 5.19, "between fields of ±1 MV/cm": 5.2}, "with_the_ions_clamped": {"e33_C_per_m2": -0.88, "C33_GPa": 451}, "ions'_part_of_e33_C_per_m2": {"linear": 1.75, "between strains of ±0.5%": 1.75}}}}, "changes": {"from": "GaN, stress-free", "the wurtzite phase's static permittivity along c": {"r²SCAN+rVV10": 0.25, "r²SCAN": 0.25, "PBEsol": 0.25, "LDA": 0.26, "HSE06": 0.24, "methods_agree_on_the_sign": "yes"}, "the wurtzite phase's e33, in C/m²": {"r²SCAN+rVV10": 0.08, "r²SCAN": 0.08, "PBEsol": 0.08, "LDA": 0.08, "HSE06": 0.08, "methods_agree_on_the_sign": "yes"}, "the wurtzite phase's d33 with its plane clamped, in pm/V": {"r²SCAN+rVV10": 0.34, "r²SCAN": 0.33, "PBEsol": 0.35, "LDA": 0.35, "HSE06": 0.33, "methods_agree_on_the_sign": "yes"}, "the wurtzite phase's thickness coupling kt², in %": {"r²SCAN+rVV10": 0.4, "r²SCAN": 0.4, "PBEsol": 0.3, "LDA": 0.4, "HSE06": 0.4, "methods_agree_on_the_sign": "yes"}, "the wurtzite phase's C33, in GPa": {"r²SCAN+rVV10": -25, "r²SCAN": -24, "PBEsol": -23, "LDA": -26, "HSE06": -23, "methods_agree_on_the_sign": "yes"}}, "r²SCAN+rVV10_structure_of_the_wurtzite_phase": {"cell_A": [[9.571, 0.0, 0.0], [0.0, 11.052, 0.0], [0.0, 0.0, 10.367]], "fractional_positions": {"Ga": "0.9999 0.0007 0.0000; 0.1660 0.2509 0.9998; 0.0013 0.1670 0.2504; 0.1662 0.4178 0.2501; 0.9985 0.9996 0.5002; 0.1657 0.2535 0.5002; 0.0003 0.1667 0.7498; 0.1666 0.4172 0.7502; 0.9998 0.4999 0.0001; 0.1665 0.7490 0.0001; 0.0014 0.6668 0.2502; 0.1639 0.9150 0.2480; 0.9986 0.4997 0.5002; 0.1643 0.7476 0.5000; 0.0002 0.6662 0.7501; 0.1662 0.9161 0.7524; 0.3329 0.0005 0.0013; 0.5003 0.2500 0.0000; 0.3320 0.1700 0.2485; 0.4994 0.4141 0.2500; 0.5009 0.2528 0.5000; 0.3331 0.1674 0.7521; 0.4994 0.4164 0.7501; 0.3333 0.4999 0.0002; 0.4974 0.7507 0.9981; 0.3313 0.6670 0.2503; 0.5003 0.9176 0.2480; 0.3334 0.5002 0.4997; 0.5018 0.7479 0.5023; 0.3327 0.6663 0.7497; 0.5004 0.9171 0.7522; 0.6673 0.0005 0.0001; 0.8337 0.2493 0.0001; 0.6667 0.1664 0.2500; 0.8342 0.4132 0.2499; 0.6687 0.9995 0.4998; 0.8334 0.2490 0.5001; 0.6666 0.1667 0.7499; 0.8340 0.4157 0.7503; 0.6669 0.4970 0.9983; 0.8360 0.7516 0.9984; 0.8357 0.9193 0.2501; 0.6681 0.4989 0.5027; 0.8339 0.7505 0.5022; 0.6671 0.6664 0.7514; 0.8335 0.9174 0.7501", "Sc": "0.3330 0.0004 0.4960; 0.6670 0.6663 0.2464", "N": "0.0009 0.0022 0.1877; 0.1655 0.2520 0.1878; 0.0008 0.1667 0.4391; 0.1655 0.4191 0.4384; 0.0005 0.0000 0.6888; 0.1667 0.2506 0.6889; 0.0004 0.1668 0.9379; 0.1666 0.4172 0.9385; 0.9991 0.5000 0.1886; 0.1664 0.7487 0.1878; 0.9981 0.6651 0.4388; 0.1569 0.9110 0.4349; 0.9997 0.4998 0.6885; 0.1663 0.7499 0.6886; 0.0005 0.6660 0.9378; 0.1663 0.9161 0.9407; 0.3316 0.0017 0.1917; 0.5000 0.2486 0.1878; 0.3330 0.1777 0.4354; 0.5013 0.4186 0.4387; 0.3330 0.0002 0.6958; 0.4999 0.2500 0.6887; 0.3329 0.1673 0.9404; 0.4989 0.4162 0.9379; 0.3337 0.4999 0.1889; 0.4902 0.7542 0.1844; 0.3334 0.6670 0.4392; 0.5096 0.9111 0.4352; 0.3333 0.4999 0.6880; 0.4999 0.7501 0.6910; 0.3324 0.6659 0.9374; 0.5002 0.9177 0.9400; 0.6676 0.0003 0.1880; 0.8344 0.2476 0.1885; 0.6662 0.1666 0.4387; 0.8333 0.4151 0.4387; 0.6666 0.0001 0.6885; 0.8334 0.2494 0.6884; 0.6667 0.1669 0.9383; 0.8345 0.4156 0.9381; 0.6671 0.4894 0.1850; 0.8431 0.7558 0.1852; 0.6685 0.6649 0.4463; 0.8337 0.9168 0.4387; 0.6670 0.4992 0.6911; 0.8338 0.7505 0.6906; 0.6670 0.6664 0.9417; 0.8335 0.9179 0.9377"}}, "run_times": ["one phase's search with PET-MAD, and its r²SCAN+rVV10 relaxations in our DFT code (96 atoms): 118 s on 4 vCPUs (AMD EPYC).", "one phase's search with PET-MAD, and its r²SCAN+rVV10 relaxations in our DFT code (96 atoms): 125 s on 8 vCPUs (AMD EPYC).", "r²SCAN+rVV10 relaxations and responses to fields and strains, for 1 phase, in our DFT code (96 atoms): 139 s on one H200.", "the phases relaxed again in r²SCAN, in our DFT code, with steps from PET-MAD (96 atoms): 91 s on 4 vCPUs (AMD EPYC).", "r²SCAN relaxations and responses to fields and strains, for 1 phase, in our DFT code (96 atoms): 74 s on one H200.", "the phases relaxed again in PBEsol, in our DFT code, with steps from PET-MAD (96 atoms): 36 s on 4 vCPUs (AMD EPYC).", "PBEsol relaxations and responses to fields and strains, for 1 phase, in our DFT code (96 atoms): 61 s on one H200.", "the phases relaxed again in LDA, in our DFT code, with steps from PET-MAD (96 atoms): 67 s on 4 vCPUs (AMD EPYC).", "LDA relaxations and responses to fields and strains, for 1 phase, in our DFT code (96 atoms): 58 s on one H200.", "HSE06 relaxations and responses to fields and strains, for 1 phase, in our DFT code (96 atoms): 199 s on one H200."]}